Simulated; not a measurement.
{"formula": "HgNp2Cl6", "space_group": "C2/m", "property": "refractive index and optical absorption", "method": {"name": "r²SCAN+rVV10 by independent particles, moved to HSE06's gap, without excitons, local fields, phonons or spin–orbit coupling", "program": "dft", "known_error": "We have no test on magnets, and in our tests on 54 other crystals with direct gaps over 1.2 eV, it missed the refractive index measured below the gap by 3% on average."}, "notes": ["In a magnet one shift for all transitions is crude, and those within an ion's own shell, which colour many such crystals, are missing. With Np, spin–orbit coupling could lower the edge by anything from almost nothing to about 1.2 eV, and no value from this spectrum is corrected for that. If p, d or f levels of Hg and Np form a band edge, spin–orbit coupling mixes them, which can brighten a weak or forbidden transition, though not one that parity forbids, and can shrink the spread between polarisations. r²SCAN+rVV10 misplaces the f levels of Np, so the transitions from or to them are unreliable.", "Spin–orbit coupling, which is left out, splits a partly filled f shell, and may change the gap and this spectrum markedly.", "The onsets share the error of HSE06's gap. We have no test on such magnets, and in our tests on four magnetic dioxides of actinides HSE06 missed the measured gap by 0.3 eV on average.", "The remaining notes are on the crystal's structure and ground state.", "A partly filled 5f shell has several states in r²SCAN, and a calculation can end in one that is up to 0.1 eV per atom above the lowest, with another gap and another ranking of the magnetic orders. An order of the 5f electrons can distort a crystal far more here than it really does: in our tests it strained a cubic one by 3.5%.", "The ground state's moments on neptunium are the spins alone, without the orbital moments that spin–orbit coupling brings. The real moments on neptunium, and their order, may be quite different, or they may vanish.", "r²SCAN puts the filled 5f levels of neptunium too high and the empty ones too low, so the real gap may be much wider than r²SCAN's, as it was by 1.5 to 2 eV in our tests of three dioxides.", "With spin–orbit coupling a gap in r²SCAN+rVV10 is usually too narrow, so it needn't be nearer the real one than the gap without.", "r²SCAN+rVV10 can choose the wrong magnetic order, or give one to a crystal that really has none."], "structure": {"cell": {"a": 8.218, "b": 11.258, "c": 6.436, "beta": 100.46}, "sites": [["Hg", "2a", 0, 0, 0], ["Np", "4h", 0, 0.3114, 0.5], ["Cl", "4i", 0.3944, 0, 0.2419], ["Cl", "8j", 0.2468, 0.3143, 0.2583]], "relaxed_in": "r²SCAN+rVV10", "starting_structure": "a calculated one from the Alexandria database"}, "values": {"refractive_index_at_long_wavelengths": 1.83, "electronic_permittivity": 3.35, "refractive_index_at_589_nm": 1.87, "refractive_index_at_589_nm_by_polarisation": {"nearly perpendicular to the ab plane": 1.85, "along b": 1.86, "at 4° from a": 1.9}, "birefringence_at_long_wavelengths": 0.05, "birefringence_at_589_nm": 0.053, "abbe_number": 26, "onset_of_direct_absorption_at_1_per_μm_eV": 3.48, "onset_above_band_gap_eV": 0.0, "onset_of_direct_absorption_at_10_per_μm_eV": 4.49, "direct_absorption_at_589_nm_per_μm": 0, "efficiency_of_an_ideal_solar_cell_0.5_μm_thick_by_direct_absorption_percent": 1.1}, "ground_state": {"method": "r²SCAN+rVV10", "program": "dft", "energy_above_hull_meV_per_atom": 210, "magnetic_order": "antiferromagnetic"}, "notes_on_the_results": {"notes": ["Every transition is moved up by 1.61 eV, which makes the least direct gap 3.48 eV, as in HSE06. That is also its band gap.", "The transition across r²SCAN+rVV10's least direct gap is weak: its Kane energy 2|p|²/m is 0.03 eV, as a mean over polarisations. That is summed over the 2 transitions within about 0.03 eV of the lowest. The first transition at that point whose mean Kane energy is 1 eV or more lies 2.57 eV higher.", "Some polarisation reaches 1 per μm at 3.48 eV, and each has done so by 3.58 eV. But they don't all reach it at once until 4.33 eV.", "Up to 10 eV, the mean ε₂, smoothed by 0.1 eV, has peaks of 1.9 at 5.2 eV, 1.8 at 6.6 eV, 4.5 at 8.3 eV and 3.9 at 9.3 eV.", "The remaining notes are on the crystal's structure and ground state.", "The crystal's relaxation began in space group P-31m with 9 atoms in the primitive cell, and didn't keep that symmetry."]}, "run_times": {"this_property": ["HSE06 single point with band energies, 2 runs (18 atoms, 20 k-points, bands at 7 k-points, spin-polarised): 13 to 16 min each on 32 vCPUs (Intel Xeon).", "PBEsol+U single point, 2 runs (18 atoms, 6 k-points, spin-polarised): 31 to 83 s each on 4 vCPUs (Intel Xeon).", "PBEsol+U single point (18 atoms, 6 k-points, spin-polarised): 77 s on 16 vCPUs (Intel Xeon).", "PBEsol+U search for the lowest filling of the orbitals (18 atoms, 6 k-points, spin-polarised, light settings): 6.5 min on 4 vCPUs (Intel Xeon).", "r²SCAN+rVV10 single point with independent-particle optics, 2 runs (18 atoms, 96 k-points, spin-polarised): 2.8 min (1 k-point for the optics, 84 empty bands) and 41 min (149 empty bands, k·p interpolation between the k-points) on 16 vCPUs (Intel Xeon).", "Together these used 28 vCPU-hours."]}}